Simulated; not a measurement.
{"material": "amorphous Al₅₄Si₄₆ oxide", "family": "silicate glasses and oxynitrides", "design": {"base": "Si", "second": "Al", "second_percent": 54, "third": null, "third_percent": 0, "fourth": null, "fourth_percent": 0, "nitrogen": 0}, "nominal_atomic_percent": {"Al": 19.78, "O": 63.37, "Si": 16.85}, "method": "The learned potential PET-MAD-S 1.6 cooled 6 melts of about 101 atoms (starting temperature 3800 to 4200 K) at 84 to 92 K/ps, with its pressure corrected to DFT's, to 45% of their starting temperature, and then to 300 K in a few ps. r²SCAN+rVV10 then relaxed each glass's atoms and volume at 0 K. Springs kept the hot anions from pairing. So fast a quench leaves more disorder than a real glass has, and the composition may really crystallise or unmix. VASP then calculated the cells in r²SCAN+rVV10 at one k-point, without spin. A cell counts as relaxed if no force is over 0.15 eV/Å. A learned potential proposes how the ions follow a strain or a field, and directions in which it slides are pinned. That can leave one cell's modulus a fifth too high. The moduli are Voigt's averages, an upper bound. Neighbours are counted within 1.32 times the cation's usual distance to its three nearest anions, and their means are over the cations. The mean bond length averages each kind of bond's median. The formation energy is from the elements' crystals and molecules, whose runs had their own cutoff and k-meshes, with no correction. The electrons' responses are plain r²SCAN's. The spectrum is of independent electrons on a finer mesh, with the empty bands raised by HSE06's shift. Tauc's line is fitted where α is 30,000 to 200,000 per cm, and no gap is given where it ends well below the cells' lowest transitions. The index is at 633 nm, from ε∞ in a finite field, with that spectrum's dispersion.", "check_against_measurements": {"summary": "Against measurements on dense films and bulk glasses of oxides and oxynitrides, this method's mean error, and its root-mean-square error in a change, were: density 1% low and 5% (45 cases); Young's modulus 18% low and 21% (29 cases); index 1% high and 3% (34 cases); dielectric constant κ 3% low and 37% (76 cases); Tauc gap 13% low and 23% (31 cases, and 1 with no value). Over amorphous materials of all sorts, they were 1% high and 2% for 50 bond lengths, and 1% high and 13% for 53 coordination numbers. No formation energy or thermal conductivity was compared.", "properties": {"density": {"bar": "met", "least_change_taken_as_resolved": "12%"}, "Young's modulus": {"bar": "missed, with an error in a change of 21% (23% among films), against a bar of 11% and 64% for predicting no change", "least_change_taken_as_resolved": "26%"}, "refractive index": {"bar": "missed, with an error in a change of 4.1% among films, against a bar of 3.5% and 19% for predicting no change", "least_change_taken_as_resolved": "7%"}, "dielectric constant κ": {"bar": "missed, with an error in a change of 37% (45% among films), against a bar of 15% and 90% for predicting no change", "least_change_taken_as_resolved": "57%"}, "Tauc gap": {"bar": "missed, with an error in a change of 23%, against a bar of 9% and 39% for predicting no change", "least_change_taken_as_resolved": "26%"}, "mean bond length": {"bar": "missed, with an error in a change of 2.7% among films, against a bar of 2% and 22% for predicting no change", "least_change_taken_as_resolved": "4%"}, "mean coordination number": {"bar": "missed, with an error in a change of 13% (15% among films), against a bar of 10% and 69% for predicting no change", "least_change_taken_as_resolved": "17%"}}}, "density_g_per_cm3": {"mean": 2.673, "standard_error": 0.031, "cells": 6}, "youngs_modulus_gpa": {"mean": 95.444, "standard_error": 4.455, "cells": 5}, "refractive_index": {"mean": 1.581, "standard_error": 0.002, "cells": 4}, "static_dielectric_constant": {"mean": 6.142, "standard_error": 0.219, "cells": 4}, "tauc_gap_ev": {"mean": 6.286, "standard_error": 0.097, "cells": 4}, "mean_coordination": {"mean": 4.203, "standard_error": 0.018, "cells": 6}, "mean_bond_length_angstrom": {"mean": 1.722, "standard_error": 0.002, "cells": 6}, "formation_energy_ev_per_atom": {"mean": -3.049, "standard_error": 0.006, "cells": 6}, "reuss_lower_bound_on_youngs_modulus_gpa": 86.884, "neighbours": {"Al": {"O": {"number": 4.358, "median_distance_angstrom": 1.8}}, "O": {"Al": {"number": 1.362, "median_distance_angstrom": 1.8}, "Si": {"number": 1.068, "median_distance_angstrom": 1.622}}, "Si": {"O": {"number": 4.02, "median_distance_angstrom": 1.622}}}, "spectrum": {"note": "Near and below the gap it includes the defect states that so fast a quench leaves.", "photon_energy_ev": [5.3, 5.8, 6.3, 6.8, 7.3, 7.8, 8.3, 8.8, 9.3], "epsilon_2": [0.0, 0.004, 0.028, 0.073, 0.161, 0.309, 0.501, 0.697, 0.902]}, "notes_on_the_results": {"remarks": ["Cell 5 gave no elastic constants. They came out unstable, which this method's noise can cause.", "HSE06's highest filled and lowest empty levels at Γ, which may be a defect's, lie 5.61, 5.13, 6.22, 5.63 eV apart in the cells. It puts the six levels on each side of the gap 1.15 eV further apart, on average, than r²SCAN does.", "Tauc's line is fitted to the cells' mean r²SCAN spectrum of independent electrons, raised by that much, where α is 30,000 to 200,000 cm⁻¹. α first reaches 10,000 cm⁻¹ at 6.70 eV and 100,000 cm⁻¹ at 8.20 eV.", "The cells' own indices are 1.584, 1.585, 1.577, 1.579, and those cells' mean density is 2.721 g/cm³."]}, "run_times": ["melt and quench on the learned potential PET-MAD-S 1.6 (with VASP's single points, to correct its pressure), 6 runs (101 atoms): 6,151 to 7,546 s each on 4 vCPUs (AMD EPYC).", "r²SCAN+rVV10 relaxation in VASP, 6 runs (101 atoms): 190 to 392 s each on 16 vCPUs (AMD EPYC, Intel Xeon).", "r²SCAN response to a field in VASP, 4 runs (101 atoms): 513 to 1,297 s each on 16 vCPUs (AMD EPYC, Intel Xeon).", "r²SCAN+rVV10 force constants in VASP, 4 runs (101 atoms): 355 to 658 s each on 16 vCPUs (AMD EPYC).", "r²SCAN+rVV10 elastic constants in VASP, 5 runs (101 atoms): 469 to 1,072 s each on 16 vCPUs (AMD EPYC, Intel Xeon).", "HSE06 levels in VASP, 4 runs (101 atoms): 97 to 176 s each on 16 vCPUs (AMD EPYC, Intel Xeon).", "r²SCAN optical spectrum in VASP, 4 runs (101 atoms): 340 to 566 s each on 16 vCPUs (AMD EPYC).", "r²SCAN+rVV10 elastic constants in VASP, with no result: 901 s on 16 vCPUs (AMD EPYC)."]}